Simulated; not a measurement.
{"formula": "Cr6RuIr5", "space_group": "Immm", "property": "relaxed structure and formation energy", "method": {"name": "r²SCAN", "program": "dft", "known_error": "On magnetic metals in our tests, it missed measured formation enthalpies by 0.08 eV per atom and volumes by 2% on average. Its competing phases and elements may have used any of our builds. Put on one zero, their energies agreed within 0.13 meV per atom in nine of ten, but about one magnetic run in fifty ended in another state."}, "notes": ["A learned potential took the relaxation's first steps, and DFT finished it. No distortion of lower symmetry was looked for, except any that an order of spins or orbitals brings, so the crystal may be unstable against one.", "The values with spin–orbit coupling rest on a further run, with no atom moved and the spins started along c. All the others leave it out.", "The hull is built from a list of measured and predicted phases of these elements, in the same method. Most of those were relaxed by a learned potential and then loosely by DFT, which in a few left the potential's cell as it was.", "In our tests the cohesive energies of 22 transition metals missed by 0.4 eV per atom on average, and a compound carries its elements' errors in proportion.", "The states at the Fermi level are averaged over about 0.1 eV.", "A label such as Cr1 counts that element's sites, in the structure's order.", "The formation energy is relative to antiferromagnetic bcc Cr, hcp Ru and fcc Ir.", "Our list of phases has no other structure of this formula, so none was compared.", "r²SCAN puts the magnetic metals Cr, Fe and Co too low in energy beside many of their compounds, so one that has been made can seem unstable, most of all where that element is among its competing phases. In our tests, the formation energies of CoSb, Co₂P, Zr₂Co, HfCo₂, FeGe, FeSi and Cr₃Si lay about 0.1 to 0.2 eV per atom above measured ones, but those of Pt's alloys with Cr or Fe (CrPt₃, FePt, FePt₃ and Fe₃Pt) lay about as far below.", "r²SCAN can give a metal moments that are too large, or that the real one lacks, and can choose the wrong order.", "r²SCAN's large moments on Cr made several metals' volumes over 5% too large in our tests."], "structure": {"cell": {"a": 3.826, "b": 7.418, "c": 11.484}, "sites": [["Cr", "4g", 0, 0.2497, 0], ["Cr", "8l", 0, 0.2499, 0.3331], ["Ru", "2b", 0, 0.5, 0.5], ["Ir", "2c", 0.5, 0.5, 0], ["Ir", "4i", 0, 0, 0.1652], ["Ir", "4j", 0.5, 0, 0.3328]], "relaxed_in": "r²SCAN", "before_relaxation": {"source": "a calculated one from the Alexandria database", "space_group": "Immm", "cell": {"a": 3.794, "b": 7.329, "c": 11.485}, "sites": [["Cr", "4g", 0, 0.248, 0], ["Cr", "8l", 0, 0.2513, 0.335], ["Ru", "2b", 0, 0.5, 0.5], ["Ir", "2c", 0.5, 0.5, 0], ["Ir", "4i", 0, 0, 0.1668], ["Ir", "4j", 0.5, 0, 0.3331]]}}, "values": {"formation_energy_eV_per_atom": -0.168, "energy_above_hull_meV_per_atom": 40, "cohesive_energy_eV_per_atom": 5.4, "band_gap_eV": 0.0, "states_at_fermi_level_per_eV_per_atom": 1.29, "unenhanced_sommerfeld_coefficient_mJ_per_K2_per_mol_of_atoms": 3.04, "density_g_per_cm3": 14.0, "volume_Å3_per_atom": 13.58, "magnetic_order": "antiferromagnetic", "kind_of_order_is_decided_in_this_method": true, "net_moment_μB_per_formula_unit": 0.0, "formation_energy_with_spin_orbit_eV_per_atom": -0.17, "band_gap_with_spin_orbit_eV": 0.0, "states_at_fermi_level_with_spin_orbit_per_eV_per_atom": 1.26, "dimensions_of_bonding": 3, "is_polar": false, "nearest_neighbours_Å": {"Cr–Ir": 2.65, "Cr–Ru": 2.66}, "neighbours": {"Cr1": "6 Ir (2 at 2.65 and 4 at 2.67 Å), 2 Ru at 2.66 Å and 4 Cr at 2.71 Å [cuboctahedron]", "Cr2": "7 Ir (3 at 2.66 and 4 at 2.67 Å), 1 Ru at 2.67 Å and 4 Cr (2 at 2.70 and 2 at 2.71 Å) [cuboctahedron]", "Ru": "8 Cr (4 at 2.66 and 4 at 2.67 Å) and 4 Ir at 2.69 Å [cuboctahedron]", "Ir1": "8 Cr at 2.67 Å and 4 Ir at 2.71 Å [cuboctahedron]", "Ir2": "8 Cr (2 at 2.65 and 6 at 2.67 Å), 2 Ru at 2.69 Å and 2 Ir at 2.71 Å [cuboctahedron]", "Ir3": "8 Cr (6 at 2.66 and 2 at 2.67 Å) and 4 Ir at 2.71 Å [cuboctahedron]"}, "shortest_distances_of_other_pairs_Å": {"Ru–Ru": 3.83}, "lowest_mixture_of_other_formulas": [{"formula": "CrIr", "space_group": "Pmma", "share_of_atoms": 0.833, "formation_energy_eV_per_atom": -0.249, "structure_is_by_analogy": true}, {"formula": "Cr", "share_of_atoms": 0.083}, {"formula": "Ru", "share_of_atoms": 0.083}], "energy_above_that_mixture_meV_per_atom": 40}, "run_times": {"relaxation_and_ground_state": ["The learned potential PET-OMat, first guess at the structure, which DFT may not use (12 atoms): 7 s on 4 vCPUs (AMD EPYC).", "r²SCAN single point, 3 runs (12 atoms, spin-polarised): from 42 s (72 k-points) to 2.0 min (225 k-points, light settings) on 4 vCPUs (Intel Xeon), summing to 4.2 min.", "r²SCAN single point (12 atoms, 288 k-points, spin-polarised, light settings): 35 s on 16 vCPUs (Intel Xeon).", "r²SCAN relaxation, 6 runs: from 16 s (12 atoms, 288 k-points, spin-polarised, 8 steps) to 65 s (12 atoms, 540 k-points, spin-polarised, 5 steps) on 16 vCPUs, summing to 4.4 min.", "r²SCAN single point, 12 runs (12 atoms, light settings): from 30 s to 74 s (both of those: 225 k-points, spin-polarised) on 4 vCPUs (Intel Xeon), summing to 9.4 min.", "r²SCAN single point, 25 runs (spin-polarised): from 10 s (12 atoms, 225 k-points, light settings) to 83 s (24 atoms, 120 k-points, light settings) on 16 vCPUs, summing to 13 min.", "r²SCAN single point with band energies (24 atoms, 270 k-points, bands at 150 k-points, spin-polarised): 2.6 min on 16 vCPUs (Intel Xeon).", "r²SCAN single point with density of states (24 atoms, 72 k-points, 576-point k-mesh for the density of states, spin-polarised): 23 s on 16 vCPUs (AMD EPYC).", "r²SCAN+SOC single point with density of states (24 atoms, 72 k-points, 576-point k-mesh for the density of states): 1.8 min on 16 vCPUs (AMD EPYC).", "Together these used 7.1 vCPU-hours."]}}